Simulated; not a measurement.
{"title": "Selective deposition: binding and first reactions of Ru(tmm)(CO)₃ [tricarbonyl(trimethylenemethane)ruthenium] on bare β-Mo₂N(001)", "notation": "A star marks what is bound to the surface. tmm is trimethylenemethane and CO is carbonyl.", "series": [{"series": "Selective deposition: Ru(tmm)(CO)₃ [tricarbonyl(trimethylenemethane)ruthenium] on each surface", "what_changes": "the surface"}, {"series": "Selective deposition: each precursor on bare β-Mo₂N(001)", "what_changes": "the precursor"}], "method": {"slab": "The slab was cut from the bulk crystal, with 4 atomic layers. The lowest 2 are held at the bulk's places. The best arrangements from annealing with the learned potential PET-MAD-S were at most 0.01 eV lower in DFT. For this record DFT relaxed all but the 48 held atoms of the slab's 96 (Mo₆₄N₃₂), in a periodic cell of 12.01 by 12.01 Å at 90° (1.44 nm²) that is 27.5 Å high.", "dft": "Plane-wave PAW DFT, with a cutoff of 540 eV (around which the plane waves fade out), a 3×3 mesh of k-points centred on Γ, Gaussian smearing of 0.2 eV and a dipole correction. Each gas is one molecule in a box, at the same cutoff. Structures were converged on r²SCAN+rVV10's own forces, to 0.03 eV/Å unless a doubt says otherwise, by our optimiser, in which a learned potential only chooses the next point. Each energy is then a single point with a search for lower electronic states, magnetic ones included. The values in optB88-vdW, rev-vdW-DF2 and RPBE are such single points on r²SCAN+rVV10's structures, and not those methods' own minima or saddles. RPBE has no dispersion term, so can put a state that dispersion binds, as it does a large adsorbed molecule, far too high.", "search_for_poses": "Poses of the whole molecule were proposed by the learned potential PET-MAD-S 1.6.0 and another learned potential, from 240 starts and by brief heating. DFT relaxed 6 of the lowest. The bound state is the lowest that stayed whole, of those and of the reactions' own starts, and a lower one may exist.", "search_for_reactions": "The sorts of reaction were chosen by rule, from the molecule's groups and the face's sites. Each was searched with the potential PET-MAD (PET-MAD-S 1.6, learned from r²SCAN without spin), with D3(BJ) added, from many docked starts at a few sites of each kind and from the lowest poses, by climbing from half-made bonds and by driving them. DFT followed the likeliest paths of the likeliest sorts, going by their tops and by how firmly their products are held. A product is its own path's, and a lower one may lie at another site. A saddle has a negative curvature in DFT, and was followed down on both sides. No barrier was searched for between the gas, the bound state and a path's own start. A lower path, or another reaction altogether, may exist.", "warnings": "The optimiser's points go through the program's interface for dynamics, which can warn of a trajectory's energy whenever the search jumps to an unrelated structure. A real change of electronic state at a given structure shows against its single point, and is then listed as a doubt.", "states": "All of these are r²SCAN+rVV10's, unless a key names another method. An atom's number is its place in the cell, and a bonded neighbour is any atom within about 1.3 times the sum of the covalent radii, which at a saddle can be a mere contact. Energies count from the surface before the step, with any arriving gas far away. An imaginary wavenumber is from DFT's curvature along a direction that the optimiser's model gave, so its size is a lower limit. Atoms' moments are Hirshfeld's. Where a molecule has no bound empty level, its LUMO is a state of its box. A d band's centre is taken from 10 eV below the Fermi level to 5 eV above. The dipole is the whole cell's, and is positive where its positive end is on top. Positions are those of the molecule and the atoms that hold it, with the vacuum along +z."}, "known_errors": ["This method's transition states missed our check against measurements: r²SCAN+rVV10 put 18 of 19, mostly of small molecules on silicon and metals, lower against the gas than experiments do, and was off by 0.38 eV on average (76% of their mean size, or 3.7 decades in a rate at 250 °C), and rev-vdW-DF2 by 0.30 eV (59%). A second check judged r²SCAN+rVV10's mean errors by pass marks that we fixed beforehand. Its measurements are mostly of small molecules, and its desorptions mostly of weakly bound ones, near 200 K. The 55 free-energy barriers to desorption from metals were 22% off, mostly too high, which passes, but is no better than guessing one value for all (rev-vdW-DF2 was 30% off, mostly too low, and misses). Without Au and Ag r²SCAN+rVV10's error is 32%, which would miss. The 31 on bare oxides and graphite were 18% off, which passes (rev-vdW-DF2 was 29% off, and misses). The 20 prefactors of desorption were 1.5 decades off, mostly too high, which only just passes, but is no better than guessing one value for all. The 16 free-energy barriers to a first reaction on metals were 26% off, mostly too low, which misses (rev-vdW-DF2 was 26% off, mostly too low, and misses). The 14 free-energy barriers to a layer's decomposition on metals were 51% off, mostly too high, which misses, and is no better than guessing one value for all (rev-vdW-DF2 was 50% off, and misses). The worst was four times too high, in a perfect layer that left its fragments no free site, and 3 more layers gave no value. The 10 chances that a precursor reacts at a collision were 4.2 decades off, too high in 8, which misses, and is no better than guessing one value for all (rev-vdW-DF2 was 4.0 decades off, too high in 8, and misses). About half of those references are our estimates from the dose that saturates a face, whereas the calculation is for its best site. The 12 chances that H₂ or CH₄ reacts at a collision with a metal were 1.6 decades off, too high in 12, which passes (rev-vdW-DF2 was 1.0 decades off, too high in 10, and passes). The 43 full layers' densities were 27% off, which misses. On metals the outcome was right for 42 of 43 molecules that react on heating, and 18 of 27 that leave whole, which misses. Another 5 of its slowest cases hadn't ended. No rate was checked for a precursor of Mo, Ru or Hf, on a native oxide, or for any precursor on a layer.", "In r²SCAN+rVV10, 39 bound states moved by 0.02 eV on average (1% of the binding), and by 0.2 eV at most. The tops of 34 fastest reactions moved by 0.11 eV (11% of the barrier): four were lower by 0.1 to 0.5 eV, and three were higher, the worst by 0.8 and 1.2 eV. Once a slower reaction's top fell by 0.5 eV, which made it the fastest. Both searches share their potentials and their rules for sites, so they can miss the same path.", "Outside the rates, energies are electronic ones, extrapolated to no smearing, with no zero-point, thermal or entropy terms and no spin–orbit coupling. They hold for this slab and coverage, and the slab's size wasn't varied for this case.", "The face is one ideal slab, without steps, defects or impurities other than any that its description names, and it carries one such molecule in each cell.", "These are calculated steps on ideal slabs, and no forecast of whether or where a film grows, even where the methods agree. A rule that we built on such steps called 22 of 50 published cases of selective deposition rightly (44%), where always saying “no selectivity” gets 25.", "The Mo₂N(001) slab isn't in its lowest form. The values here count from the slab as it was prepared, unless they say otherwise."], "doubts": ["Some of these results are doubtful; see the notes after them."], "binding": {"value": {"quantity": "adsorption energy, which is negative where it binds. With its sign turned it's the barrier to desorption, if none lies in the way of adsorption", "eV": {"r²SCAN+rVV10": -4.07, "optB88-vdW": -3.38, "rev-vdW-DF2": -3.48, "RPBE": -0.78}, "agreement": "The slab's 3 methods with dispersion agree on the sign, and span 0.69 eV, or 17% of r²SCAN+rVV10's value. RPBE, without dispersion, has the same sign as r²SCAN+rVV10."}, "relaxed_poses_above_the_lowest_in_r²SCAN+rVV10_eV": "0.00, 0.00, 0.18, 0.57, 0.75, 1.02. These are the relaxations' own energies, before any search for a lower magnetic state.", "held_by": "7 bonds between its C and the face's Mo, 4 bonds between its O and the face's Mo and 1 bond between its Ru and the face's N", "shortest_distances_Å": {"its C to the face's Mo": 2.11, "its O to the face's Mo": 2.14, "its Ru to the face's N": 2.31}, "its_most_stretched_bond": "Ru–C, by 43%", "states": {"the surface alone": {"bonded_neighbours_Å": {"Mo93": "N64 1.99, N81 2.14, N88 2.14", "Mo94": "N57 1.99, N81 2.14, N82 2.15"}, "bader_charges_e": {"Mo93": 0.94, "Mo94": 0.94}, "moments_muB": {"cell": 0.0, "Mo93": -0.01, "Mo94": 0.01}, "work_function_eV": 3.79, "d_band_centres_from_the_fermi_level_eV": {"Mo93": -0.63, "Mo94": -0.63}, "cell's_moment_by_method_muB": {"r²SCAN+rVV10": 0.0, "rev-vdW-DF2": 0.0, "optB88-vdW": 0.0, "RPBE": 0.0}, "dipole_e_Å": 0.29}, "the free molecule": {"bonded_neighbours_Å": {"Ru97": "C110 1.91, C108 1.91, C112 1.91, C99 2.08, C98 2.24, C101 2.24, C100 2.24", "C110": "O111 1.14, Ru97 1.91", "C112": "O113 1.14, Ru97 1.91"}, "bader_charges_e": {"Ru97": 0.9, "C110": 1.01, "C112": 1.01}, "homo_lumo_gap_eV": {"r²SCAN+rVV10": 5.03}}, "the bound molecule": {"bonded_neighbours_Å": {"Mo93": "N64 2.05, N88 2.16, N81 2.18, C112 2.11", "Mo94": "N57 2.05, N82 2.16, N81 2.18, C110 2.11", "Ru97": "C108 1.82, C112 2.12, C110 2.12, C99 2.25, C98 2.28, C100 2.28, N81 2.31", "C110": "O111 1.34, Mo94 2.11, Mo80 2.17, Mo89 2.68, Ru97 2.12", "C112": "O113 1.34, Mo93 2.11, Mo80 2.17, Mo96 2.68, Ru97 2.12"}, "bader_charges_e": {"Mo93": 1.13, "Mo94": 1.13, "Ru97": 0.79, "C110": -0.03, "C112": -0.03, "sum over the atoms from the gas": -2.38}, "moments_muB": {"cell": 2.81, "Mo93": -0.02, "Mo94": 0.0, "Ru97": 0.0, "C110": 0.0, "C112": 0.0}, "work_function_eV": 4.16, "dipole_e_Å": -0.04}}, "vibrations": {"method": "r²SCAN+rVV10, harmonic, with imaginary wavenumbers written as negative", "moving_atoms": "C7H6NO3Ru", "zero_point_energy_less_the_reactants_eV": -0.09, "wavenumbers_per_cm": [3202, 3202, 3114, 3111, 3036, 2984, 2023, 1502, 1497, 1420, 1384, 1331, 1107, 1106, 1102, 1061, 1010, 969, 932, 890, 858, 792, 765, 664, 595, 580, 567, 557, 536, 520, 516, 485, 468, 451, 445, 420, 388, 383, 379, 366, 341, 339, 326, 296, 244, 243, 201, 164, 129, 106, 76, 65, 63, 40]}}, "notes_on_the_binding": ["In optB88-vdW the atoms' moments differ much from r²SCAN+rVV10's in the surface alone and the bound molecule.", "In rev-vdW-DF2 the atoms' moments differ much from r²SCAN+rVV10's in the surface alone and the bound molecule.", "In RPBE the atoms' moments differ much from r²SCAN+rVV10's in the surface alone and the bound molecule."], "reactions": [{"sort": "scission of its Ru–CO bond", "equation": "Ru(tmm)(CO)₃ → Ru(tmm)(CO)₂* + CO*", "reacting_bonds": {"where_the_path's_search_began": "with the molecule's Ru brought to a Mo atom bonded to two N, and its C to a Mo atom bonded to three N", "bonds_to_break": ["Ru97–C108"], "pairs_that_the_search_drew_together": ["Ru97–Mo74", "C108–Mo71"]}, "outcome": "Two saddles were found on the path. The product has a lower form, which a learned potential found and DFT relaxed, and the way to it wasn't calculated. The reaction energy is that form's.", "doubts": ["Some of these results are doubtful; see the notes after them."], "values": [{"quantity": "barrier, from the bound molecule to the highest saddle", "eV": {"optB88-vdW": 0.95, "RPBE": 0.87}}, {"quantity": "energy of the highest saddle, from the reactants apart", "eV": {"optB88-vdW": -2.43, "rev-vdW-DF2": -2.45, "RPBE": 0.09}}, {"quantity": "reaction energy with all the products on the surface, from the reactants apart", "eV": {"r²SCAN+rVV10": -4.39, "optB88-vdW": -3.68, "RPBE": -1.01}}], "notes": ["Where two minima follow each other on the path, the saddle between them wasn't located. They can differ in conformation or in bonding.", "In optB88-vdW the atoms' moments differ much from r²SCAN+rVV10's in the surface before the step, the path's start, saddle 1, intermediate 1, saddle 2, the path's end and the settled product.", "In rev-vdW-DF2 the atoms' moments differ much from r²SCAN+rVV10's in the surface before the step, the path's start, saddle 1, intermediate 1, saddle 2, the path's end and the settled product.", "In RPBE the atoms' moments differ much from r²SCAN+rVV10's in the surface before the step, the path's start, saddle 1, intermediate 1, saddle 2, the path's end and the settled product."], "states": [{"state": "the path's start", "is": "a minimum", "energy_eV": -3.26, "lengths_Å": {"Ru97–C108": 2.04, "Ru97–Mo74": 2.67, "C108–Mo71": 3.64}, "bonded_neighbours_Å": {"Mo71": "N62 2.12, N63 2.16, N38 2.19, Mo79 2.66, Mo74 2.85", "Mo74": "C108 2.06, C112 2.27, N87 2.13, N86 2.33, Mo71 2.85, Mo66 2.89", "Ru97": "C110 1.82, C108 2.04, C112 2.10, C99 2.23, C101 2.23, C98 2.28", "C108": "O109 1.24, Ru97 2.04, Mo74 2.06, Mo92 2.51"}, "bader_charges_e": {"Mo71": 0.73, "Mo74": 0.93, "Ru97": 0.78, "C108": 0.41, "sum over the atoms from the gas": -2.01}, "moments_muB": {"cell": 2.79, "Mo71": 0.03, "Mo74": 0.0, "Ru97": 0.0, "C108": 0.0}, "work_function_eV": 4.06, "dipole_e_Å": 0.05, "other_bonds_since_the_reactants": "Mo73–O113, Mo74–C108, Mo74–C112, Mo90–C112, Mo91–O113, Mo92–C108, Mo92–O109 and Mo95–C100 formed, and Ru97–C100 parted"}, {"state": "saddle 1", "is": "a saddle", "lengths_Å": {"Ru97–C108": 2.72, "Ru97–Mo74": 2.79, "C108–Mo71": 3.51}, "imaginary_wavenumber_per_cm": 30, "bonded_neighbours_Å": {"Mo71": "N62 2.11, N63 2.16, N38 2.17, Mo79 2.65, Mo74 2.90", "Mo74": "C108 1.93, C112 2.19, N87 2.18, N86 2.27, Mo71 2.90, Mo66 3.00", "Ru97": "C110 1.82, C112 2.04, C101 2.20, C99 2.24, C98 2.27, N86 2.37", "C108": "O109 1.21, Mo74 1.93, Mo92 2.39"}, "bader_charges_e": {"Mo71": 0.75, "Mo74": 1.05, "Ru97": 0.69, "C108": 0.44, "sum over the atoms from the gas": -2.17}, "moments_muB": {"cell": 0.4, "Mo71": -0.01, "Mo74": 0.0, "Ru97": 0.0, "C108": 0.0}, "work_function_eV": 4.26, "dipole_e_Å": -0.1, "other_bonds_since_the_reactants": "Mo73–O113, Mo74–C112, N86–Ru97, Mo90–C112, Mo91–O113, Mo92–C108, Mo92–O109 and Mo95–C100 formed, and Ru97–C100 parted"}, {"state": "intermediate 1", "is": "a minimum", "energy_eV": -4.38, "lengths_Å": {"Ru97–C108": 3.74, "Ru97–Mo74": 2.68, "C108–Mo71": 2.77}, "bonded_neighbours_Å": {"Mo71": "N38 2.13, N63 2.14, N62 2.15, Mo79 2.73, Mo74 2.89", "Mo74": "C112 2.05, C108 2.31, N86 2.18, N87 2.18, Mo66 2.88, Mo71 2.89", "Ru97": "C110 1.84, C112 1.98, C98 2.19, N86 2.30", "C108": "O109 1.27, Mo95 2.13, Mo92 2.19, Mo74 2.31, Mo79 2.32"}, "bader_charges_e": {"Mo71": 0.81, "Mo74": 1.05, "Ru97": 0.42, "C108": 0.04}, "moments_muB": {"cell": 0.37, "Mo71": 0.01, "Mo74": -0.02, "Ru97": 0.0, "C108": 0.0}, "work_function_eV": 4.39, "dipole_e_Å": -0.2, "other_bonds_since_the_reactants": "Mo74–C108, Mo74–C112, Mo77–C101, Mo79–C108, N86–Ru97, Mo91–C112, Mo91–O113, Mo92–C108 and 3 more formed, and Ru97–C99, Ru97–C100 and Ru97–C101 parted"}, {"state": "intermediate 2", "is": "a minimum", "energy_eV": -3.55, "lengths_Å": {"Ru97–C108": 3.43, "Ru97–Mo74": 2.83, "C108–Mo71": 3.42}, "other_bonds_since_the_reactants": "Mo74–C108, Mo74–C112, N86–Ru97, Mo91–C112, Mo91–O113, Mo92–C108, Mo92–O109 and Mo95–C100 formed, and Ru97–C100 parted"}, {"state": "saddle 2", "is": "a saddle", "energy_eV": -3.31, "lengths_Å": {"Ru97–C108": 3.6, "Ru97–Mo74": 3.03, "C108–Mo71": 3.56}, "imaginary_wavenumber_per_cm": 41, "bonded_neighbours_Å": {"Mo71": "N62 2.12, N63 2.15, N38 2.18, Mo79 2.67, Mo74 2.91", "Mo74": "C108 1.92, C112 2.11, N86 2.16, N87 2.28, Mo71 2.91, Mo66 3.09", "Ru97": "C110 1.85, C101 2.22, C112 2.22, C99 2.27, C98 2.31, N86 2.20", "C108": "O109 1.21, Mo74 1.92, Mo92 2.29"}, "bader_charges_e": {"Mo71": 0.74, "Mo74": 1.14, "Ru97": 0.51, "C108": 0.5, "sum over the atoms from the gas": -2.25}, "moments_muB": {"cell": 0.39, "Mo71": 0.0, "Mo74": 0.0, "Ru97": 0.0, "C108": 0.0}, "work_function_eV": 4.31, "dipole_e_Å": -0.14, "other_bonds_since_the_reactants": "Mo73–O113, Mo74–C112, N86–Ru97, Mo90–C112, Mo91–C112, Mo91–O113, Mo92–C108, Mo92–O109 and 1 more formed, and Ru97–C100 parted"}, {"state": "the path's end", "is": "a minimum", "energy_eV": -3.32, "lengths_Å": {"Ru97–C108": 3.63, "Ru97–Mo74": 3.11, "C108–Mo71": 3.59}, "bonded_neighbours_Å": {"Mo71": "N62 2.11, N63 2.15, N38 2.18, Mo79 2.67, Mo74 2.91", "Mo74": "C108 1.92, C112 2.14, N86 2.15, N87 2.27, Mo71 2.91, Mo66 3.08", "Ru97": "C110 1.84, C101 2.19, C99 2.24, C98 2.28, C112 2.44, N86 2.20", "C108": "O109 1.21, Mo74 1.92, Mo92 2.31"}, "bader_charges_e": {"Mo71": 0.74, "Mo74": 1.14, "Ru97": 0.49, "C108": 0.49, "sum over the atoms from the gas": -2.36}, "moments_muB": {"cell": 3.56, "Mo71": 0.0, "Mo74": 0.01, "Ru97": 0.0, "C108": 0.0}, "work_function_eV": 4.33, "dipole_e_Å": -0.17, "other_bonds_since_the_reactants": "Mo73–C112, Mo73–O113, Mo74–C108, Mo74–C112, N86–Ru97, Mo90–C112, Mo91–C112, Mo91–O113 and 3 more formed, and Ru97–C100 and Ru97–C112 parted"}, {"state": "the settled product", "bonded_neighbours_Å": {"Mo71": "N38 2.13, N63 2.14, N62 2.15, Mo79 2.73, Mo74 2.89", "Mo74": "C112 2.05, C108 2.31, N86 2.18, N87 2.19, Mo66 2.88, Mo71 2.89", "Ru97": "C110 1.84, C112 1.98, C98 2.19, N86 2.30", "C108": "O109 1.27, Mo95 2.13, Mo92 2.19, Mo74 2.31, Mo79 2.32"}, "bader_charges_e": {"Mo71": 0.81, "Mo74": 1.05, "Ru97": 0.42, "C108": 0.04}, "moments_muB": {"cell": 0.37, "Mo71": 0.01, "Mo74": -0.02, "Ru97": 0.0, "C108": 0.0}, "work_function_eV": 4.39, "dipole_e_Å": -0.2}], "positions_Å": {"saddle 1": "N38 9.01 6.01 8.09; N62 10.49 4.51 10.03; N63 7.50 7.51 10.05; Mo66 5.91 2.89 10.23; Mo71 9.12 6.10 10.25; Mo73 4.55 1.57 12.01; Mo74 7.50 4.59 12.13; Mo79 10.56 7.53 11.95; N86 9.09 2.97 12.17; N87 5.89 6.06 12.15; Mo90 7.40 1.46 12.10; Mo91 4.43 4.31 12.10; Mo92 7.67 7.50 12.09; Mo95 10.59 4.58 12.16; Ru97 8.21 3.08 14.37; C98 9.34 4.16 16.01; C99 10.26 3.48 15.18; C100 11.17 4.23 14.30; C101 10.04 2.06 15.05; H102 8.97 3.69 16.91; H103 9.35 5.24 16.01; H104 12.15 3.73 14.28; H105 11.33 5.24 14.70; H106 10.72 1.52 14.37; H107 9.81 1.47 15.93; C108 8.12 5.69 13.59; O109 8.14 6.70 14.27; C110 7.21 2.45 15.74; O111 6.55 2.04 16.60; C112 6.51 2.99 13.25; O113 5.22 2.97 13.60", "the settled product": "N38 9.01 6.01 8.09; N62 10.52 4.49 10.08; N63 7.49 7.51 10.03; Mo66 5.95 2.94 10.28; Mo71 9.07 6.07 10.22; Mo74 7.48 4.56 12.11; Mo77 10.55 1.57 12.04; Mo79 10.50 7.54 12.02; N86 9.06 3.05 12.18; N87 5.96 6.13 12.09; Mo91 4.55 4.37 12.12; Mo92 7.68 7.53 12.09; Mo95 10.50 4.74 12.19; Ru97 7.72 2.68 14.01; C98 9.24 2.81 15.59; C99 10.40 2.99 14.79; C100 10.88 4.30 14.43; C101 11.06 1.82 14.24; H102 9.18 1.87 16.13; H103 8.90 3.68 16.15; H104 11.97 4.32 14.40; H105 10.49 5.11 15.04; H106 12.15 1.95 14.23; H107 10.79 0.89 14.73; C108 9.01 6.04 12.99; O109 8.71 6.75 14.00; C110 6.53 1.72 15.05; O111 5.72 1.15 15.63; C112 6.34 4.08 13.75; O113 5.19 4.33 14.17"}, "notes_on_the_results": {"doubts": ["Its top has no imaginary vibration among the atoms that were moved, so it's very flat, or needs more of the face to move.", "Intermediate 2 lies 0.83 eV above intermediate 1. No path up to it was converged, so a higher saddle may lie there.", "By the path's end, Mo73–C112, Mo74–C112, N86–Ru97, Mo90–C112 and Mo91–C112 formed, and Ru97–C112 parted too. The energies include that.", "A lower electronic state turned up at the path's start, intermediate 1, intermediate 2 and the path's end, and was relaxed there. The path itself was followed in a higher one.", "At saddle 2 none of the step's own bonds is clearly forming or breaking: each is either well beyond a bond's length or little changed by the unstable mode, in which C112 moves most. So it's either a very loose saddle or that of another motion on the way, such as a group's turning. Values that rest on it are this path's, and a better path may lie lower.", "The relaxation of the path's start ran out of steps, with a largest force of 0.05 eV/Å.", "The program warned of the electronic state or energy of the path's start (unconfirmed state).", "The program warned of the electronic state or energy of intermediate 1 (changed order).", "The program warned of the electronic state or energy of intermediate 2 (unconfirmed state)."]}}, {"sort": "scission of one of its C–H bonds on the face's metal atoms", "equation": "Ru(tmm)(CO)₃ → C₇H₅O₃Ru* + H*, by C–H scission, on the face's metal atoms", "reacting_bonds": {"where_the_path's_search_began": "at a C bonded to one C, two H and one Ru, over one Mo atom", "bonds_to_break": ["C101–H106"], "pairs_that_the_search_drew_together": ["H106–Mo77", "C101–Mo77"]}, "outcome": "One saddle was found on the path.", "doubts": ["Some of these results are doubtful; see the notes after them."], "values": [{"quantity": "barrier, from the bound molecule to the highest saddle", "eV": {"r²SCAN+rVV10": 1.24, "optB88-vdW": 1.16, "rev-vdW-DF2": 1.1, "RPBE": 1.2}, "agreement": "The slab's 3 methods with dispersion span 0.14 eV, or 11% of r²SCAN+rVV10's value."}, {"quantity": "energy of the highest saddle, from the reactants apart", "eV": {"r²SCAN+rVV10": -2.83, "optB88-vdW": -2.22, "rev-vdW-DF2": -2.38, "RPBE": 0.42}, "agreement": "The slab's 3 methods with dispersion agree on the sign, and span 0.61 eV, or 22% of r²SCAN+rVV10's value. RPBE, without dispersion, has the opposite sign to r²SCAN+rVV10."}, {"quantity": "reaction energy with all the products on the surface, from the reactants apart", "eV": {"r²SCAN+rVV10": -3.36, "optB88-vdW": -2.69, "rev-vdW-DF2": -2.87, "RPBE": -0.04}, "agreement": "The slab's 3 methods with dispersion agree on the sign, and span 0.67 eV, or 20% of r²SCAN+rVV10's value. RPBE, without dispersion, has the same sign as r²SCAN+rVV10."}], "notes": ["In optB88-vdW the atoms' moments differ much from r²SCAN+rVV10's in the surface before the step, the path's start, the saddle and the path's end.", "In rev-vdW-DF2 the atoms' moments differ much from r²SCAN+rVV10's in the surface before the step, the path's start, the saddle and the path's end.", "In RPBE the atoms' moments differ much from r²SCAN+rVV10's in the surface before the step, the path's start, the saddle and the path's end."], "states": [{"state": "the saddle", "is": "a saddle", "energy_eV": -2.83, "lengths_Å": {"C101–H106": 1.71, "H106–Mo77": 1.88, "C101–Mo77": 2.01}, "imaginary_wavenumber_per_cm": 943, "bonded_neighbours_Å": {"Mo77": "H106 1.88, C101 2.01, N81 2.12, N86 2.21, Mo70 2.90, Mo69 2.91", "C101": "H107 1.10, C99 1.47, Mo77 2.01", "H106": "Mo77 1.88, Mo90 2.11"}, "bader_charges_e": {"Mo77": 1.0, "C101": -0.38, "H106": -0.22, "sum over the atoms from the gas": -2.58}, "moments_muB": {"cell": 2.36, "Mo77": -0.02, "C101": 0.0, "H106": 0.0}, "work_function_eV": 4.06, "dipole_e_Å": 0.04, "other_bonds_since_the_reactants": "Mo73–O111, Mo79–O113, Mo80–C110, Mo80–C112, N81–Ru97, Mo89–C110, Mo89–O111, Mo90–H106 and 4 more formed, and Ru97–C101 parted"}, {"state": "the path's end", "is": "a minimum", "energy_eV": -3.36, "lengths_Å": {"C101–H106": 2.99, "H106–Mo77": 2.22, "C101–Mo77": 1.99}, "bonded_neighbours_Å": {"Mo77": "C101 1.99, N81 2.11, N86 2.21, Mo70 2.85, Mo69 2.92", "C101": "H107 1.10, C99 1.47, Mo77 1.99", "H106": "Mo69 2.01, Mo76 2.05, Mo90 2.11"}, "bader_charges_e": {"Mo77": 1.04, "C101": -0.46, "H106": -0.47, "sum over the atoms from the gas": -2.95}, "moments_muB": {"cell": 2.79, "Mo77": -0.02, "C101": 0.01, "H106": 0.0}, "work_function_eV": 4.11, "dipole_e_Å": 0.0, "other_bonds_since_the_reactants": "Mo69–H106, Mo73–O111, Mo76–H106, Mo79–O113, Mo80–C110, Mo80–C112, N81–Ru97, Mo89–C110 and 5 more formed, and Ru97–C101 parted"}], "notes_on_the_results": {"doubts": ["The program warned of the electronic state or energy of the path's start (unconfirmed state)."]}}], "other_sorts_that_were_searched": [{"sort": "scission of one of its C–H bonds at the face's N", "equation": "Ru(tmm)(CO)₃ → C₇H₅O₃Ru* + H*, by C–H scission, with the H going to the face's N", "outcome": "The potential ranked it behind those above, so DFT didn't follow it."}, {"sort": "scission of its Ru–tmm bond", "equation": "Ru(tmm)(CO)₃ → Ru(CO)₃* + tmm*", "outcome": "The potential ranked it behind those above, so DFT didn't follow it."}], "rates": {"about": "Rates are by transition-state theory, from each named method's energies on r²SCAN+rVV10's structures, with a value for each temperature. The spread is the range of the methods' logarithms. rev-vdW-DF2 and optB88-vdW are close kin, so their agreement shows little. Gases are ideal, with their translation, rigid rotation, symmetry number and spin. Calculated vibrations are r²SCAN+rVV10's harmonic ones, of the whole molecule and of the surface's light atoms that it engages. A small imaginary one counts as real, and any under 50 cm⁻¹ is raised to that. Estimated vibrations come from a rule of ours, which turns a gas's rigid motions into soft vibrations and is fitted to calculated ones, so their prefactors are only typical ones. On 919 calculated states, most of them outside that fit, it misses the free energy's thermal part by 12% on average (about 13-fold in a rate at 280 °C), and by far more with bulky ligands, so it's shifted to match a like calculated state where there is one. Every site is taken to cover 0.2 nm², to match the calculated one, to ignore its neighbours and to trap each molecule that strikes it while it's empty. Desorption follows from that by detailed balance. “At once” marks a constant over kT/h, about 10¹³ s⁻¹, where this theory fails and no spread is given. A reaction's rate is how fast an unreacted site is converted for good, if that were its only reaction. A product can fall back until its by-product leaves, or until a further step uses it up, which is assumed to take a second. Only the time that a site spends unreacted is counted, so a rate can exceed that step's. An H atom that splits off an arriving molecule on a metal is assumed not to return. The rate includes the wait for a molecule, so it can't exceed the collisions, and methods that all reach that limit may still differ on the barrier. Tunnelling, other conformers and a weakly bound molecule's free gliding are left out, so the spread isn't the whole error. These are single steps on an ideal face, and not rates of growth.", "celsius": [150, 250, 350, 450], "gas_pressure_Pa": 10, "log10_collisions_with_a_site_per_second": [4.2, 4.2, 4.1, 4.1], "the_whole_molecule": {"vibrations": "calculated", "entropy_of_adsorption_J_per_mol_K_at_250_C_and_1_bar": -229, "desorption": {"log10_prefactor_per_second_at_250_C": 19.9, "arrhenius_activation_energy_eV_at_250_C": {"r²SCAN+rVV10": 4.1, "rev-vdW-DF2": 3.51, "optB88-vdW": 3.41}, "log10_rate_constant_per_second": {"r²SCAN+rVV10": [-28.9, -19.5, -13.2, -8.7], "rev-vdW-DF2": [-21.9, -13.9, -8.5, -4.6], "optB88-vdW": [-20.7, -12.9, -7.6, -3.9], "spread": [8.2, 6.6, 5.6, 4.8]}}, "log10_share_of_sites_taken_if_it_did_not_react": {"r²SCAN+rVV10": [0.0, 0.0, 0.0, 0.0], "rev-vdW-DF2": [0.0, 0.0, 0.0, 0.0], "optB88-vdW": [0.0, 0.0, 0.0, 0.0], "spread": [0.0, 0.0, 0.0, 0.0]}}, "reactions": [{"equation": "Ru(tmm)(CO)₃ → Ru(tmm)(CO)₂* + CO*", "note": "By r²SCAN+rVV10 at 350 °C its product mostly falls back, so its rate rests on the assumed further step, and would be higher if that is quicker.", "vibrations": "calculated and estimated", "over_its_transition_state_from_the_bound_molecule": {"log10_prefactor_per_second_at_250_C": 13.0, "arrhenius_activation_energy_eV_at_250_C": {"r²SCAN+rVV10": 0.94, "rev-vdW-DF2": 0.94, "optB88-vdW": 0.85}, "log10_rate_constant_per_second": {"optB88-vdW": [2.8, 4.8, 6.1, 7.1]}}, "log10_reverse_rate_constant_per_second": {"rev-vdW-DF2": [-1.4, 1.3, 3.1, 4.4], "optB88-vdW": [-1.3, 1.3, 3.2, 4.5]}}, {"equation": "Ru(tmm)(CO)₃ → C₇H₅O₃Ru* + H*, by C–H scission, on the face's metal atoms", "note": "By r²SCAN+rVV10 at 150 °C its H could return within a second, so its rate holds only if that H is carried off.", "vibrations": "calculated and estimated", "over_its_transition_state_from_the_bound_molecule": {"log10_prefactor_per_second_at_250_C": 13.0, "arrhenius_activation_energy_eV_at_250_C": {"r²SCAN+rVV10": 1.09, "rev-vdW-DF2": 0.96, "optB88-vdW": 1.01}, "log10_rate_constant_per_second": {"r²SCAN+rVV10": [0.0, 4.2], "rev-vdW-DF2": [1.6, 3.8, 5.3, 6.4], "optB88-vdW": [1.0, 3.2, 4.8, 6.0]}}, "log10_reverse_rate_constant_per_second": {"r²SCAN+rVV10": [7.4, 8.3, 9.0, 9.5], "rev-vdW-DF2": [7.8, 8.7, 9.3, 9.8], "optB88-vdW": [8.0, 8.9, 9.5, 9.9], "spread": [0.6, 0.6, 0.5, 0.4]}, "log10_chance_that_a_colliding_molecule_reacts_before_it_leaves": {"r²SCAN+rVV10": [0.0, 0.0, 0.0, 0.0], "rev-vdW-DF2": [0.0, 0.0, 0.0, 0.0], "optB88-vdW": [0.0, 0.0, 0.0, 0.0], "spread": [0.0, 0.0, 0.0, 0.0]}}]}, "notes_on_the_results": {"doubts": ["In r²SCAN+rVV10 this slab is slightly lower with weak magnetic moments, which may be an artefact of the functional.", "The bound molecule has a bond far longer than in the gas (Ru–C, by 43%), so it's only loosely called whole. Its binding, and the barriers that count from it, are those of a molecule that has already opened or partly come apart."]}, "run_times": ["placing of the adsorbate's starts, by geometry alone: 5 s on 4 vCPUs (AMD EPYC).", "relaxations with a learned potential, and not DFT, 2 runs (113 atoms): 1 to 26 s each on one shared H100.", "anneals by molecular dynamics, and relaxations with a learned potential, and not DFT, 3 runs (113 atoms): 17 to 45 s each on one shared H100.", "search for poses with the learned potential PET-MAD-S 1.6.0 and D3 (113 atoms): 1,850 s on 16 vCPUs (AMD EPYC).", "r²SCAN+rVV10 relaxation, with the learned potential PET-MAD choosing the steps, 7 runs (96 to 113 atoms): 365 to 7,782 s each on 16 vCPUs (AMD EPYC, Intel Xeon).", "a run of the DFT code that needed more memory, 4 runs (96 to 113 atoms): 5,693 to 16,928 s each on 16 vCPUs (AMD EPYC, Intel Xeon).", "r²SCAN+rVV10 single point, with a search for lower electronic states, 17 runs (96 to 113 atoms): 2,502 to 11,175 s each on 32 vCPUs (AMD EPYC, Intel Xeon).", "r²SCAN+rVV10 relaxation of a molecule in the DFT code, with the learned potential PET-MAD choosing the steps (17 atoms): 42 s on 8 vCPUs (AMD EPYC).", "r²SCAN+rVV10 single point of a molecule in the DFT code, with a search for lower electronic states (17 atoms): 45 s on 8 vCPUs (AMD EPYC).", "r²SCAN+rVV10 relaxation, with the learned potential PET-MAD choosing the steps, 8 runs (113 atoms): 1,930 to 7,448 s each on 32 vCPUs (AMD EPYC, Intel Xeon).", "search for the step's paths with the learned potential PET-MAD and D3(BJ), 4 runs (113 atoms): 2,566 to 12,209 s each on 16 vCPUs (AMD EPYC, Intel Xeon).", "r²SCAN+rVV10 search for saddles and their ends in the DFT code, with the learned potential PET-MAD choosing the steps, 4 runs (113 atoms): 4,292 to 54,366 s each on 32 vCPUs (AMD EPYC, Intel Xeon).", "r²SCAN+rVV10 single point, with a search for lower electronic states, 4 runs (113 atoms): 6,496 to 16,731 s each on 16 vCPUs (AMD EPYC, Intel Xeon).", "rev-vdW-DF2 single point, with a search for lower electronic states, 3 runs (96 to 113 atoms): 454 to 857 s each on 32 vCPUs (Intel Xeon).", "optB88-vdW single point, with a search for lower electronic states, 3 runs (96 to 113 atoms): 314 to 1,143 s each on 32 vCPUs (AMD EPYC, Intel Xeon).", "RPBE single point, with a search for lower electronic states, 3 runs (96 to 113 atoms): 363 to 626 s each on 32 vCPUs (AMD EPYC, Intel Xeon).", "rev-vdW-DF2 single point of a molecule in the DFT code, with a search for lower electronic states (17 atoms): 36 s on 8 vCPUs (AMD EPYC).", "optB88-vdW single point of a molecule in the DFT code, with a search for lower electronic states (17 atoms): 38 s on 8 vCPUs (AMD EPYC).", "RPBE single point of a molecule in the DFT code, with a search for lower electronic states (17 atoms): 17 s on 8 vCPUs (AMD EPYC).", "rev-vdW-DF2 single points on 5 structures in the DFT code, with a search for lower electronic states (113 atoms): 2,257 s on 32 vCPUs (AMD EPYC).", "optB88-vdW single points on 5 structures in the DFT code, with a search for lower electronic states (113 atoms): 5,140 s on 32 vCPUs (Intel Xeon).", "RPBE single points on 5 structures in the DFT code, with a search for lower electronic states (113 atoms): 3,391 s on 32 vCPUs (Intel Xeon).", "rev-vdW-DF2 single points on 3 structures in the DFT code, with a search for lower electronic states (113 atoms): 1,260 s on 32 vCPUs (AMD EPYC).", "optB88-vdW single points on 3 structures in the DFT code, with a search for lower electronic states (113 atoms): 927 s on 32 vCPUs (AMD EPYC).", "RPBE single points on 3 structures in the DFT code, with a search for lower electronic states (113 atoms): 1,325 s on 32 vCPUs (AMD EPYC).", "r²SCAN+rVV10 force constants by finite differences in the DFT code, 6 runs (113 atoms): 5,739 to 8,803 s each on 32 vCPUs (AMD EPYC).", "r²SCAN+rVV10 force constants by finite differences in the DFT code, 5 runs (96 to 113 atoms): 439 to 3,829 s each on 16 vCPUs (AMD EPYC).", "r²SCAN+rVV10 force constants by finite differences in the DFT code (17 atoms): 810 s on 8 vCPUs (AMD EPYC)."]}